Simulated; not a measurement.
{"fragment": "SiCH2CHCH2", "formula": "SiC3H5", "face": "NiSi(111)", "about": "Part of a network of reactions for the thermal atomic layer deposition of NiSi on itself. The slab was cut from the crystal at rev-vdW-DF2's lattice (a = 5.156, b = 3.364, c = 5.600 Å), and is 8.2 Å thick, with its lowest 57% of atoms held and Ni and Si outermost. In rev-vdW-DF2 it had the lowest surface energy, by only 1 to 3%, of 39 endings of 9 low-index faces that aren't polar, each in its smallest cell, at chemical potentials midway between those of the film's equilibria with its two neighbouring solids. In rev-vdW-DF2's tests of this slab with Cl, CO and an adatom, a finer k-mesh than the energies' moved an energy of adsorption by up to 0.01 eV (0.8%), a wider cell (where the site was the same) by 0.009 eV (0.7%), and more held layers by 0.03 eV (2.3%), where the percentages are of those energies' mean size.", "method": "Plane-wave PAW DFT. rev-vdW-DF2 made the structures and vibrations, from starts that learned potentials proposed, and r²SCAN+rVV10, optB88-vdW and RPBE are single points on those structures. optB88-vdW is close kin to rev-vdW-DF2, so their agreement shows little, and RPBE has no dispersion, so it binds large fragments too weakly. A star marks what is adsorbed. Each fragment is alone in its cell on a clean face, where a film that grows is crowded and rough. Energies are electronic, with no zero-point energy unless they say so. The slab is Ni42Si48, with its lowest 51 atoms held, in a cell of 1.16 nm² by 25 Å, with a dipole correction. Its k-mesh is 2×2 shifted for structures and 3×3 shifted for energies, which are extrapolated from a Gaussian smearing of 0.2 eV. Each energy had a search for lower electronic states. rev-vdW-DF2's also tested for a magnet, and the other methods have spin only where it found one. Free molecules and solids were relaxed in rev-vdW-DF2 too, in cells and meshes of their own, and each method has one cutoff for them and the slab. Atoms count as bonded within 1.22 times the sum of their covalent radii plus 0.1 Å, and hollows of different stacking aren't told apart. Wavenumbers are with the slab held still, so by the reduced mass the stretch of a bond to one of its atoms is too low, by up to about half where that atom is much the lighter.", "search": "The learned potential PET-MAD relaxed 112 starts, which were made by docking it at random sites. It then tried 64 changes to the lowest. Another learned potential relaxed 144 more starts. DFT relaxed 5 of the proposed structures.", "known_errors": ["Against 9 binding energies of H, O and small molecules on Ru, Rh and Ir, derived from measurements, the mean absolute error was 0.33 eV (29% of the mean size) in rev-vdW-DF2, 0.49 (43%) in r²SCAN+rVV10, 0.33 (29%) in optB88-vdW and 0.29 (25%) in RPBE. In rev-vdW-DF2, all of them were too strong. RPBE's error is mostly that of NH₃ and two alkanes, which it binds too weakly or not at all. In rev-vdW-DF2, 7 differences between them of over 0.2 eV (0.61 on average) were 25% off, and 100% had the right sign. So rev-vdW-DF2 missed our pass mark (0.2 eV and 25%, with differences under 50% off and 85% right in sign). Trends between faces are barely tested. No measured case had a halogen, a precursor or a large ligand, or was on Mo or a compound.", "A random 75 early fragments were searched again, about three times as hard and from another seed. In rev-vdW-DF2 that found a state over 0.1 eV lower (3% of a mean formation energy) in 6 of them, by at most 0.8 eV. The larger ones among them had had about 50 to 65 starts on PET-MAD, where later ones have 112."], "first_starts_that_became_something_else_on_PET-MAD": {"[CH2]1[CH]2[CH2][Si]12*": 6, "cyclo[CH(CH2)CH2Si]*": 5, "CH2CHCH2* + Si*": 2}, "formation_energy_eV": {"reaction": "3 CH4(g) + SiH4(g) → SiCH2CHCH2* + 5.5 H2(g)", "rev-vdW-DF2": 1.34, "r²SCAN+rVV10": 1.36, "optB88-vdW": 1.53, "RPBE": 2.6, "range": "1.26 eV, 74% of their mean size (0.19 eV without RPBE)", "signs": "agree"}, "in_rev-vdW-DF2": {"bonded": "C to 1 Si (×2); Si to 3 Ni and 3 Si", "bonds_to_the_slab_Å": {"C1–Si(s)": [1.94], "C4–Si(s)": [1.98], "Si9–Si(s)": [2.33, 2.34, 2.7], "Si9–Ni(s)": [2.37, 2.43, 2.6]}, "own_bonds_Å": {"C1–H2": 1.1, "C1–H3": 1.1, "C1–C4": 1.55, "C4–H5": 1.1, "C4–C6": 1.53, "C6–H7": 1.1, "C6–H8": 1.1, "C6–Si9": 1.9}, "bader_charge_e": -1.02, "bader_charges_e": {"C1": -0.62, "H2": 0.02, "H3": 0.01, "C4": -0.54, "H5": 0.02, "C6": -0.65, "H7": 0.02, "H8": 0.02, "Si9": 0.7}, "work_function_eV": {"clean": 4.92, "with_it": 4.44}, "d_band_centre_of_the_bonded_atoms_when_clean_eV": -2.14, "largest_move_of_a_slab_atom_Å": 0.41, "poses_and_their_eV_above_it_on_the_structures_mesh": [["C to 1 Si (×2); Si to 3 Ni and 3 Si", 0.0], ["C to 1 Si; C to 1 Ni; Si to 2 Ni and 3 Si", 0.03], ["C to 1 Si (×2); Si to 3 Ni and 3 Si", 0.12], ["C to 1 Si (×2); Si to 2 Ni and 3 Si", 0.13]], "structure_Å": "C1 0.00 0.00 1.78; H2 0.88 0.36 2.33; H3 -0.89 0.51 2.19; C4 -0.14 -1.54 1.91; H5 0.49 -1.91 2.74; C6 -1.61 -1.94 2.07; H7 -2.18 -1.28 2.75; H8 -1.71 -2.98 2.44; Si9 -2.28 -1.91 0.30; Si(s) 0.35 0.51 -0.06; Si(s) 0.36 -2.48 0.24; Ni(s) -1.28 -3.54 -1.46; Ni(s) -0.77 -1.02 -1.37; Si(s) -2.82 0.10 -0.77; Si(s) -3.31 -3.93 -0.25; Ni(s) -4.58 -1.76 -0.26"}, "run_times": ["a search for a fragment's poses with the learned potential PET-MAD (99 atoms): 892 s on 16 vCPUs (AMD EPYC).", "relaxations with a learned potential, and not DFT (99 atoms): 11 s on one shared H100.", "rev-vdW-DF2 relaxation of a slab, 6 runs (90 to 99 atoms): 40 to 116 s each on 16 vCPUs (AMD EPYC).", "rev-vdW-DF2 single point on a slab, with a search for lower electronic states, 4 runs (90 to 99 atoms): 27 to 309 s each on 16 vCPUs (AMD EPYC).", "r²SCAN+rVV10 single point on a slab, with a search for lower electronic states, 2 runs (90 to 99 atoms): 126 to 205 s each on 16 vCPUs (AMD EPYC).", "optB88-vdW single point on a slab, with a search for lower electronic states, 2 runs (90 to 99 atoms): 44 to 66 s each on 16 vCPUs (AMD EPYC).", "RPBE single point on a slab, with a search for lower electronic states, 2 runs (90 to 99 atoms): 29 to 54 s each on 16 vCPUs (AMD EPYC).", "rev-vdW-DF2 force constants of an adsorbate by finite differences in the DFT code, 2 runs (99 atoms): 348 to 575 s each on 16 vCPUs (AMD EPYC)."]}